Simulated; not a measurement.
{"formula": "K2BaBr6", "space_group": "P-1", "property": "orbital make-up of the electronic states", "method": {"name": "r²SCAN+rVV10, with Löwdin's projections of the states", "program": "our DFT code", "known_error": "In our tests on 61 crystals, our DFT code and VASP agreed within 0.05 eV on a centre and 1 point on a share nine times in ten, but another choice of orbitals often changes a share by 10 to 60% of itself, and typically moves a centre by 0.1 eV, or by 0.3 for an early metal's d and 0.7 for a metal's p."}, "notes": ["Our DFT code projects the states on free atoms' orbitals, made orthogonal by Löwdin's method, and our own script averages over energy, so counts and shares are approximate.", "A shell's centre is the mean energy of the middle 80% of its filled states, over all its element's atoms, and its marks are the means around their 10% and 90% points. Its count includes its share of the bonds, so a formally empty shell has one too.", "Energies are from the valence-band top, and states are counted down to −17 eV. A shell may have gaps between its marks, so its centre is a mean and needn't be a level. Weight in a distant band can pull a mark far out, and the centre too.", "The shares of the highest filled and the lowest empty state are means over any states that are degenerate with them. Those within 0.3 eV can differ, since a flatter band nearby can outweigh that state.", "The rest of the states lies in shells that aren't named, such as most elements' outer s, or in no orbital, as between the atoms. Most metals' empty p shells aren't projected on, so their neighbours' counts and shares take in part of that weight.", "The empty d shell of Ba is projected on for the shares, and not for the counts.", "The d shell of Ba is wide enough to take in part of the neighbours' states, so its weight in the filled states can be too high.", "These states are calculated without spin–orbit coupling, which would split Ba 5p and Br 4p.", "The remaining notes are on the crystal's structure and ground state.", "The gap of a halide in r²SCAN+rVV10 is typically 25 to 35% too narrow, by our tests."], "values": {"filled_shells": {"K 3p": {"electrons_per_atom": 6.0, "centre_eV": -12.06, "lower_mark_eV": -12.1, "upper_mark_eV": -12.0}, "Ba 5p": {"electrons_per_atom": 6.0, "centre_eV": -11.43, "lower_mark_eV": -12.1, "upper_mark_eV": -11.3}, "Br 4p": {"electrons_per_atom": 5.5, "centre_eV": -1.33, "lower_mark_eV": -3.3, "upper_mark_eV": -0.4}}, "shares_within_0.3_eV_of_the_valence_band_top_percent": {"Br 4p": 98, "the rest": 2}, "shares_within_0.3_eV_of_the_conduction_band_bottom_percent": {"Br 4p": 95, "the rest": 5}, "shares_of_the_highest_filled_state_percent": {"Br 4p": 99, "the rest": 1}, "shares_of_the_lowest_empty_state_percent": {"Br 4p": 93, "the rest": 7}}, "structure": {"cell": {"a": 4.681, "b": 7.977, "c": 8.991, "alpha": 69, "beta": 82.82, "gamma": 76.11}, "sites": [["K", "2i", 0.23, 0.6152, 0.7102], ["Ba", "1a", 0, 0, 0], ["Br", "2i", 0.1631, 0.6634, 0.3223], ["Br", "2i", 0.3036, 0.1009, 0.5511], ["Br", "2i", 0.3601, 0.2557, 0.0701]], "relaxed_in": "r²SCAN+rVV10", "starting_structure": "a calculated one from the Alexandria database"}, "ground_state": {"method": "r²SCAN+rVV10", "program": "our DFT code", "energy_above_hull_meV_per_atom": 41, "magnetic_order": "none"}, "notes_on_the_results": {"notes": ["The highest energy at which K 3p holds most of the states is −11.94 eV, and the next band begins 0.30 eV above that. The highest energy at which Ba 5p holds most of the states is −11.19 eV, and the next band begins 6.55 eV above that."]}, "run_times": {"this_property": ["Our DFT code, r²SCAN+rVV10 single point with density of states, 2 runs (9 atoms, 72 k-points, 672-point k-mesh for the density of states): 43 to 52 s each on 16 vCPUs (Intel Xeon).", "Of these, the runs added for the analysis of the shells (methods run: r²SCAN+rVV10) used 14 vCPU-minutes.", "Of these, the runs added for the analysis of the band edges (methods run: r²SCAN+rVV10) used 11 vCPU-minutes.", "A calculation may also rest on runs that weren't added for it."]}}